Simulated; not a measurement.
{"formula": "Sr2CuO2F", "space_group": "R-3m", "property": "spin–orbit splittings at the band edges", "method": {"name": "r²SCAN with spin–orbit coupling", "program": "dft", "known_error": "In our tests on 11 semiconductors with no atom heavier than tellurium, r²SCAN's split-off energies were typically 5% under the measured ones (in Carrier and Wei, arXiv:cond-mat/0403409), while its gaps are usually too narrow, and its spin splittings have had only one test against measurement (Sakano et al., arXiv:1205.3005)."}, "notes": ["The bands, and so the gap, were made self-consistent with spin–orbit coupling, with no atom moved.", "The crystal has an inversion, which with time reversal keeps every level twofold, so no band's spins are split.", "Coordinates of k are in the reciprocal axes of the conventional cell.", "The remaining notes are on the crystal's structure and ground state.", "r²SCAN binds monovalent Cu in oxides too weakly against divalent Cu and the metal, by about 0.1 eV for each Cu atom in our test against measurement. So it makes Cu₂O unstable against CuO and Cu, though the real one is stable.", "r²SCAN puts Cu's and Ag's filled d levels too high, so such a compound's gap is typically 0.8 to 1.5 eV too narrow, and can close."], "structure": {"cell": {"a": 3.944, "c": 24.417}, "sites": [["Sr", "6c", 0, 0, 0.2318], ["Cu", "3a", 0, 0, 0], ["O", "6c", 0, 0, 0.0736], ["F", "3b", 0, 0, 0.5]], "relaxed_in": "r²SCAN", "starting_structure": "a calculated one from the Open Quantum Materials Database"}, "values": {"r²SCAN_gap_without_the_coupling_eV": 2.51, "r²SCAN_gap_with_the_coupling_eV": 2.49, "valence_top_at": "zone-boundary point k = (0.5, 0, 0.5)", "conduction_bottom_at": "Γ", "valence_spin_splitting_meV": 0, "valence_spin_splitting_coefficient_α_eV_Å": 0, "conduction_spin_splitting_meV": 0, "conduction_spin_splitting_coefficient_α_eV_Å": 0}, "ground_state": {"method": "r²SCAN", "program": "dft", "energy_above_hull_meV_per_atom": 92, "magnetic_order": "none"}, "notes_on_the_results": {"notes": ["Without the coupling, neither edge is a threefold level that lies clear of the other bands, so no split-off energy is given."]}, "run_times": {"this_property": ["r²SCAN+SOC single point with band energies (6 atoms, 100 k-points, with a search for the band edges over many further k-points): 7 s on 16 vCPUs (AMD EPYC)."]}}